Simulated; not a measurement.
{"material": "amorphous SiO₂/largely crystalline HfO₂ with an oxide layer of 50% Ge and 50% Mo", "family": "dipole layers between amorphous silica and largely crystalline hafnia", "design": {"dopant": "Mo", "codopant": "Ge", "share": 50}, "added_cations_1e14_per_cm2": {"Ge": 3.63, "Mo": 3.63}, "method": "Learned potentials made this structure. NEP89 quenched the two films, and PET-MAD relaxed them, and then, with every mass set to 25 u, melted the middle of the stack at 5000 K, held it at 3200 K for 4.5 ps, cooled it to 1400 K in 9 ps and then to 100 K, and relaxed it. r²SCAN at 500 eV (PAW, Γ point, dipole correction) then relaxed it for up to 12 steps, towards 0.12 eV/Å. Atoms tagged 0 stayed where the potentials put them, and those tagged 2 moved as one body. The undoped stacks' and crystalline oxides' values were calculated beforehand in the DFT code, with the same PAW files. A threshold shift is the vacuum step of a blank, which is the same stack with a layer of HfO₂, less this stack's.", "check_against_measurements": "This method missed its check: for six elements, differences between mean shifts were 0.32 V off, where 0.25 was allowed and predicting no change gives 0.44. That supports a large change's direction, and not its size. The other quantities are unchecked. No measured shift was compared for Ge. No measured shift was compared for Mo.", "limits": "There is no silicon channel, gate metal or fixed charge, and the layer was put at the interface by hand. The potentials have no explicit long-range electrostatics. PET-MAD's energies favour large dipoles more than r²SCAN's do, so it probably exaggerates differences between layers. The slab's free faces can set its gap. The melt's height is fixed by an assumed volume for each oxide, which the added thickness mostly repeats.", "note": "This is one small glass. Its step scatters from glass to glass by 0.6 to 1.2 V, depending on the layer, so only the mean of many is a prediction. A state's shares are as the DFT code divides it among the atoms, and another division would give other shares.", "zero_of_the_shifts": "The blank only adds HfO₂ to HfO₂, which should shift nothing, yet its vacuum step lies 0.26 ± 0.05 V from that of the stack with no layer, for an unknown cause. So the zero of these shifts is unsure by about that much, and those from the blank were mostly more negative than the measured ones.", "threshold_shift_of_all_cells_V": {"mean": -0.362, "standard_error": 0.067, "cells": 127, "mean_from_the_stack_with_no_layer": -0.097}, "r2SCAN": {"vacuum_step_hafnia_less_silica_eV": -1.445, "slab_gap_eV": 2.384, "highest_filled_state_shares": {"O": 0.94, "Si": 0.0, "Hf": 0.05, "Mo": 0.0, "Ge": 0.0}, "lowest_empty_state_shares": {"O": 0.38, "Si": 0.01, "Hf": 0.02, "Mo": 0.58, "Ge": 0.01}, "threshold_shift_V": -0.235, "largest_force_left_eV_per_angstrom": 0.104, "dopants": {"Ge": {"effective_coordination_number": 3.96, "oxygen_bond_angstrom": 1.754, "share_of_its_oxygens_on_Si": 0.31, "share_of_its_oxygens_on_Hf": 0.56}, "Mo": {"effective_coordination_number": 3.97, "oxygen_bond_angstrom": 1.783, "share_of_its_oxygens_on_Si": 0.22, "share_of_its_oxygens_on_Hf": 0.44}}, "Si_O_Si_bridges": 43, "oxygens_on_one_Si": 10, "O_O_bonds": 0}, "structure_from_the_learned_potentials": {"cell_angstrom": [10.5, 10.5, 30.0], "elements": "O O Si O O Si O Si Si O O O Si O O O O O O O O O O Si O O O O O Si Si O Si Si O O O O Si O O O O Si Si O Si Si Si O O Si Si O Si O O O Si O O O Si O Si O O Si O O O Si O O Hf O O O Hf O Hf O O O O O O Hf O O Hf O O O O O Hf O Hf O Hf O Hf O Hf Hf O Hf Hf Hf O Hf O O Hf O O Hf O Hf O Hf O O O O O O O O Hf Hf O Hf O O O O Hf O Hf O O O O O Mo O O Mo O O O Mo Mo O Ge O O O O Ge O O O O O O Ge O Ge O", "tags": "1011100100000111101111000110011001011110001000101000001011010010000110101212212112111221121111211222112222122221212121221122122111121112222112121111111111111111111111111111", "positions_angstrom": [[6.775, 7.747, 11.15], [4.267, 9.809, 8.75], [1.501, 0.866, 11.565], [9.381, 3.466, 13.088], [1.573, 0.086, 12.998], [1.011, 0.326, 6.703], [6.202, 9.382, 6.83], [8.869, 0.742, 11.79], [4.406, 6.244, 7.172], [1.91, 1.123, 5.602], [3.037, 5.492, 7.562], [6.726, 3.792, 5.142], [10.164, 8.204, 6.59], [1.003, 6.402, 10.059], [8.235, 3.017, 15.283], [6.461, 8.935, 15.792], [10.395, 1.08, 11.28], [7.624, 4.59, 7.56], [2.857, 7.977, 9.728], [8.855, 0.894, 13.442], [2.342, 2.286, 11.353], [2.179, 10.36, 10.497], [8.337, 10.475, 7.82], [10.288, 6.881, 9.132], [7.386, 8.302, 8.869], [1.706, 3.743, 9.215], [8.42, 9.818, 11.096], [5.408, 3.419, 7.424], [9.9, 5.67, 8.126], [2.469, 6.677, 10.675], [10.283, 6.583, 14.364], [10.489, 1.35, 7.408], [3.357, 1.663, 6.128], [2.105, 3.824, 10.769], [8.288, 2.269, 6.489], [0.936, 4.302, 11.742], [3.146, 5.146, 10.729], [9.937, 5.991, 12.873], [8.022, 8.401, 10.357], [9.252, 4.658, 5.638], [2.946, 2.609, 7.409], [0.332, 9.541, 5.977], [4.927, 7.841, 13.291], [2.288, 4.052, 7.738], [7.985, 3.82, 6.17], [8.599, 2.178, 9.124], [8.007, 3.098, 10.312], [4.647, 9.438, 7.209], [2.724, 9.57, 9.22], [0.233, 6.815, 5.955], [1.908, 10.267, 7.927], [6.268, 4.406, 8.413], [8.918, 1.454, 7.727], [4.84, 5.424, 5.806], [9.911, 4.586, 12.091], [10.433, 8.205, 8.204], [2.596, 7.101, 12.25], [6.589, 3.772, 9.854], [7.622, 9.087, 7.484], [9.242, 7.352, 10.293], [4.16, 0.255, 6.356], [5.475, 5.844, 8.38], [9.222, 2.322, 14.165], [4.175, 7.852, 6.962], [10.364, 5.351, 6.594], [8.543, 8.26, 6.431], [1.026, 4.237, 6.736], [3.437, 7.3, 13.63], [1.017, 10.263, 15.754], [4.233, 2.712, 5.212], [7.809, 1.928, 11.415], [5.255, 3.833, 5.827], [5.7, 6.035, 19.221], [6.623, 0.809, 24.798], [6.731, 2.429, 20.778], [6.626, 4.308, 24.807], [1.372, 0.807, 24.798], [1.675, 7.795, 17.251], [2.667, 9.549, 24.429], [0.265, 7.756, 20.966], [6.954, 6.001, 20.789], [9.393, 2.556, 23.038], [5.622, 0.729, 21.263], [0.303, 4.441, 21.189], [5.612, 3.751, 17.267], [9.064, 7.808, 24.85], [6.671, 6.055, 22.846], [4.473, 4.454, 19.172], [5.489, 4.333, 21.132], [6.668, 9.558, 22.84], [1.704, 5.987, 20.604], [0.762, 10.07, 18.976], [2.754, 1.009, 20.792], [2.752, 7.775, 20.915], [6.672, 2.565, 22.844], [5.279, 2.503, 19.313], [9.457, 4.364, 19.249], [1.42, 6.053, 22.846], [2.67, 2.552, 24.432], [6.624, 7.81, 24.799], [6.864, 9.636, 20.752], [8.084, 0.821, 20.868], [7.919, 9.555, 24.424], [4.14, 9.551, 23.038], [0.006, 0.806, 23.324], [7.92, 2.554, 24.428], [2.702, 8.432, 14.486], [7.92, 6.055, 24.431], [2.668, 6.05, 24.433], [0.005, 7.805, 23.325], [3.813, 7.802, 24.856], [1.667, 5.866, 17.116], [3.818, 4.301, 24.858], [8.637, 6.341, 19.485], [5.254, 7.803, 23.328], [7.955, 7.862, 21.319], [4.142, 6.053, 23.045], [9.563, 0.765, 19.442], [1.372, 7.802, 24.801], [0.009, 4.306, 23.328], [3.116, 6.12, 19.042], [1.892, 9.741, 20.676], [9.064, 0.803, 24.849], [9.391, 9.557, 23.032], [7.829, 2.272, 18.88], [3.812, 0.797, 24.851], [1.422, 2.562, 22.845], [4.595, 3.292, 14.735], [2.806, 4.075, 20.361], [8.712, 9.338, 19.366], [4.327, 7.786, 19.492], [5.259, 4.305, 23.332], [3.842, 5.948, 14.525], [1.552, 2.538, 20.797], [0.584, 5.646, 18.868], [4.145, 2.555, 23.044], [1.418, 9.553, 22.842], [9.068, 4.304, 24.852], [5.254, 0.803, 23.326], [5.501, 7.816, 21.18], [2.114, 9.693, 17.41], [1.375, 4.305, 24.806], [4.658, 7.811, 17.415], [9.392, 6.055, 23.042], [3.251, 9.472, 19.116], [9.039, 6.069, 15.31], [4.742, 4.698, 15.61], [1.06, 5.998, 15.189], [8.968, 4.334, 10.777], [5.444, 9.419, 17.035], [8.005, 4.196, 20.682], [6.472, 5.322, 15.505], [5.951, 9.258, 18.995], [0.631, 2.062, 16.596], [6.594, 7.127, 12.861], [0.652, 3.799, 16.927], [9.242, 7.85, 20.118], [10.48, 8.194, 14.085], [7.839, 7.839, 13.733], [0.232, 2.114, 14.789], [9.767, 1.238, 17.332], [8.128, 4.714, 15.879], [6.275, 0.746, 17.107], [0.225, 0.734, 21.185], [0.083, 2.606, 19.368], [8.465, 4.518, 17.546], [3.434, 4.766, 16.968], [6.757, 5.431, 12.837], [1.243, 9.401, 14.268], [2.112, 1.498, 17.337], [6.35, 2.251, 17.867], [3.9, 10.13, 16.438]]}, "structure_after_r2SCAN": {"cell_angstrom": [10.5, 10.5, 30.0], "elements": "O O Si O O Si O Si Si O O O Si O O O O O O O O O O Si O O O O O Si Si O Si Si O O O O Si O O O O Si Si O Si Si Si O O Si Si O Si O O O Si O O O Si O Si O O Si O O O Si O O Hf O O O Hf O Hf O O O O O O Hf O O Hf O O O O O Hf O Hf O Hf O Hf O Hf Hf O Hf Hf Hf O Hf O O Hf O O Hf O Hf O Hf O O O O O O O O Hf Hf O Hf O O O O Hf O Hf O O O O O Mo O O Mo O O O Mo Mo O Ge O O O O Ge O O O O O O Ge O Ge O", "tags": "1011100100000111101111000110011001011110001000101000001011010010000110101212212112111221121111211222112222122221212121221122122111121112222112121111111111111111111111111111", "positions_angstrom": [[6.764, 7.724, 11.185], [4.267, 9.809, 8.75], [1.417, 0.864, 11.582], [9.35, 3.406, 13.06], [1.407, 0.054, 13.007], [1.011, 0.326, 6.703], [6.202, 9.382, 6.83], [8.801, 0.721, 11.774], [4.406, 6.244, 7.172], [1.91, 1.123, 5.602], [3.037, 5.492, 7.562], [6.726, 3.792, 5.142], [10.164, 8.204, 6.59], [1.009, 6.394, 10.019], [7.985, 3.006, 15.173], [5.832, 8.867, 15.843], [10.318, 1.076, 11.257], [7.624, 4.59, 7.56], [2.847, 8.003, 9.769], [8.752, 0.868, 13.423], [2.231, 2.307, 11.417], [2.151, 10.395, 10.504], [8.337, 10.475, 7.82], [10.288, 6.881, 9.132], [7.386, 8.302, 8.869], [1.724, 3.748, 9.226], [8.383, 9.791, 11.091], [5.408, 3.419, 7.424], [9.9, 5.67, 8.126], [2.431, 6.693, 10.699], [10.012, 6.549, 14.391], [10.489, 1.35, 7.408], [3.357, 1.663, 6.128], [2.042, 3.844, 10.8], [8.288, 2.269, 6.489], [0.844, 4.364, 11.716], [3.103, 5.158, 10.797], [9.738, 5.967, 12.884], [7.999, 8.367, 10.368], [9.252, 4.658, 5.638], [2.946, 2.609, 7.409], [0.332, 9.541, 5.977], [4.714, 7.826, 13.265], [2.288, 4.052, 7.738], [7.985, 3.82, 6.17], [8.599, 2.178, 9.124], [7.956, 3.069, 10.301], [4.647, 9.438, 7.209], [2.719, 9.591, 9.238], [0.233, 6.815, 5.955], [1.908, 10.267, 7.927], [6.268, 4.406, 8.413], [8.918, 1.454, 7.727], [4.84, 5.424, 5.806], [9.812, 4.575, 12.089], [10.433, 8.205, 8.204], [2.404, 7.125, 12.266], [6.542, 3.743, 9.843], [7.622, 9.087, 7.484], [9.233, 7.333, 10.29], [4.16, 0.255, 6.356], [5.475, 5.844, 8.38], [9.055, 2.307, 14.15], [4.175, 7.852, 6.962], [10.364, 5.351, 6.594], [8.543, 8.26, 6.431], [1.026, 4.237, 6.736], [3.225, 7.316, 13.656], [0.626, 10.206, 15.746], [4.233, 2.712, 5.212], [7.731, 1.893, 11.386], [5.255, 3.833, 5.827], [5.086, 5.979, 19.298], [5.972, 0.75, 24.871], [6.116, 2.37, 20.851], [5.975, 4.25, 24.881], [0.72, 0.748, 24.872], [1.106, 7.759, 17.342], [2.016, 9.491, 24.502], [-0.38, 7.705, 21.049], [6.328, 5.941, 20.867], [8.742, 2.498, 23.112], [5.002, 0.676, 21.337], [-0.328, 4.375, 21.258], [5.094, 3.708, 17.364], [8.413, 7.75, 24.924], [6.02, 5.997, 22.919], [3.879, 4.396, 19.22], [4.859, 4.276, 21.199], [6.016, 9.5, 22.914], [1.083, 5.914, 20.682], [0.13, 10.003, 19.05], [2.118, 0.924, 20.927], [2.119, 7.699, 20.994], [6.021, 2.507, 22.917], [4.683, 2.433, 19.373], [8.871, 4.319, 19.327], [0.768, 5.994, 22.919], [2.018, 2.494, 24.505], [5.972, 7.751, 24.873], [6.243, 9.584, 20.834], [7.46, 0.774, 20.914], [7.268, 9.497, 24.498], [3.488, 9.493, 23.112], [-0.646, 0.748, 23.398], [7.269, 2.496, 24.502], [2.461, 8.423, 14.516], [7.269, 5.997, 24.504], [2.017, 5.992, 24.507], [-0.646, 7.747, 23.398], [3.162, 7.744, 24.929], [1.178, 5.828, 17.239], [3.166, 4.243, 24.931], [8.006, 6.279, 19.553], [4.603, 7.745, 23.402], [7.332, 7.801, 21.403], [3.491, 5.995, 23.119], [8.949, 0.716, 19.484], [0.72, 7.744, 24.874], [-0.643, 4.248, 23.402], [2.509, 6.054, 19.116], [1.248, 9.668, 20.764], [8.413, 0.745, 24.923], [8.74, 9.498, 23.106], [7.259, 2.235, 18.93], [3.161, 0.739, 24.925], [0.771, 2.504, 22.918], [4.119, 3.274, 14.814], [2.183, 3.996, 20.4], [8.084, 9.286, 19.446], [3.707, 7.737, 19.574], [4.608, 4.247, 23.406], [3.561, 5.962, 14.556], [0.942, 2.467, 20.877], [-0.018, 5.63, 18.961], [3.493, 2.497, 23.118], [0.767, 9.495, 22.915], [8.416, 4.245, 24.925], [4.602, 0.745, 23.399], [4.868, 7.758, 21.264], [1.508, 9.656, 17.509], [0.724, 4.247, 24.88], [4.061, 7.747, 17.502], [8.741, 5.997, 23.115], [2.623, 9.416, 19.222], [8.709, 6.032, 15.275], [4.338, 4.676, 15.678], [0.736, 5.94, 15.263], [8.881, 4.32, 10.775], [4.85, 9.354, 17.115], [7.378, 4.142, 20.735], [6.109, 5.169, 15.56], [5.324, 9.196, 19.089], [0.161, 2.068, 16.748], [6.442, 7.217, 12.922], [0.243, 3.804, 17.074], [8.606, 7.792, 20.185], [10.25, 8.149, 14.086], [7.571, 8.006, 13.879], [-0.001, 2.122, 14.917], [9.25, 1.209, 17.354], [7.805, 4.666, 15.838], [5.718, 0.678, 17.18], [-0.421, 0.681, 21.246], [-0.505, 2.547, 19.425], [8.072, 4.445, 17.519], [2.999, 4.815, 17.013], [6.68, 5.536, 13.014], [0.998, 9.377, 14.276], [1.584, 1.439, 17.534], [5.772, 2.182, 17.942], [3.316, 10.098, 16.562]]}, "run_times": ["melt and quench of 2 cells with the learned potential PET-MAD, 64 runs (172 atoms): 2,213 to 8,244 s each on 4 vCPUs (AMD EPYC, Intel Xeon).", "r²SCAN relaxation, 128 runs (172 atoms): 115 to 1,035 s each on 16 vCPUs (AMD EPYC, Intel Xeon).", "HSE06 single point, 4 runs (172 atoms): 483 to 725 s each on 16 vCPUs (AMD EPYC, Intel Xeon)."]}